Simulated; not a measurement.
{"material": "amorphous Si₇₆Na₂₄ oxide", "family": "silicate glasses and oxynitrides", "design": {"base": "Si", "second": "Na", "second_percent": 24, "third": null, "third_percent": 0, "fourth": null, "fourth_percent": 0, "nitrogen": 0}, "nominal_atomic_percent": {"Na": 9.09, "O": 62.12, "Si": 28.79}, "method": "One cell of this glass, which learned potentials quenched from the melt and DFT then relaxed. One cell's values scatter about the glass's. Springs kept the hot anions from pairing. So fast a quench leaves more disorder than a real glass has, and the composition may really crystallise or unmix. VASP then calculated the cells in r²SCAN+rVV10 at one k-point, without spin. A cell counts as relaxed if no force is over 0.15 eV/Å. A learned potential proposes how the ions follow a strain or a field, and directions in which it slides are pinned. That can leave one cell's modulus a fifth too high. The moduli are Voigt's averages, an upper bound. Neighbours are counted within 1.32 times the cation's usual distance to its three nearest anions, and their means are over the cations. The mean bond length averages each kind of bond's median. The formation energy is from the elements' crystals and molecules, whose runs had their own cutoff and k-meshes, with no correction. The electrons' responses are plain r²SCAN's. The spectrum is of independent electrons on a finer mesh, with the empty bands raised by HSE06's shift. Tauc's line is fitted where α is 30,000 to 200,000 per cm, and no gap is given where it ends well below the cells' lowest transitions. The index is at 633 nm, from ε∞ in a finite field, with that spectrum's dispersion.", "check_against_measurements": {"summary": "Against measurements on dense films and bulk glasses of oxides and oxynitrides, this method's mean error, and its root-mean-square error in a change, were: density 1% low and 5% (45 cases); Young's modulus 18% low and 21% (29 cases); index 1% high and 3% (34 cases); dielectric constant κ 3% low and 37% (76 cases); Tauc gap 13% low and 23% (31 cases, and 1 with no value). Over amorphous materials of all sorts, they were 1% high and 2% for 50 bond lengths, and 1% high and 13% for 53 coordination numbers. No formation energy or thermal conductivity was compared.", "properties": {"density": {"bar": "met", "least_change_taken_as_resolved": "12%"}, "Young's modulus": {"bar": "missed, with an error in a change of 21% (23% among films), against a bar of 11% and 64% for predicting no change", "least_change_taken_as_resolved": "26%"}, "refractive index": {"bar": "missed, with an error in a change of 4.1% among films, against a bar of 3.5% and 19% for predicting no change", "least_change_taken_as_resolved": "7%"}, "dielectric constant κ": {"bar": "missed, with an error in a change of 37% (45% among films), against a bar of 15% and 90% for predicting no change", "least_change_taken_as_resolved": "45%"}, "Tauc gap": {"bar": "missed, with an error in a change of 23%, against a bar of 9% and 39% for predicting no change", "least_change_taken_as_resolved": "26%"}, "mean bond length": {"bar": "missed, with an error in a change of 2.7% among films, against a bar of 2% and 22% for predicting no change", "least_change_taken_as_resolved": "4%"}, "mean coordination number": {"bar": "missed, with an error in a change of 13% (15% among films), against a bar of 10% and 69% for predicting no change", "least_change_taken_as_resolved": "17%"}}}, "atoms_in_the_cell": {"Na": 10, "O": 63, "Si": 29}, "density_g_per_cm3": 2.443, "youngs_modulus_gpa": 66.608, "mean_coordination": 4.359, "mean_bond_length_angstrom": 1.9, "formation_energy_ev_per_atom": -2.867, "static_dielectric_constant": 5.271, "refractive_index": 1.506, "tauc_gap_ev": 6.315, "bulk_modulus_gpa": 41.766, "shear_modulus_gpa": 26.984, "electronic_dielectric_constant": 2.243, "hse06_gap_between_levels_at_gamma_ev": 5.853, "failures": [], "structure_from_the_learned_potential": {"cubic_cell_side_angstrom": 11.245, "positions_angstrom": {"Na": [[2.718, 3.038, 1.369], [8.216, 8.723, 5.537], [1.825, 0.198, 11.044], [0.21, 3.644, 5.797], [10.593, 6.914, 6.582], [4.721, 9.174, 0.317], [2.958, 3.015, 9.21], [5.636, 2.049, 2.056], [4.225, 10.503, 2.876], [0.075, 2.344, 8.635]], "O": [[0.746, 5.074, 0.367], [1.973, 6.771, 7.205], [3.735, 4.44, 4.315], [10.162, 0.023, 10.365], [5.961, 8.628, 6.99], [6.083, 7.681, 4.474], [10.713, 1.713, 6.65], [6.784, 4.33, 7.232], [5.16, 6.158, 6.452], [2.19, 6.562, 4.623], [6.93, 8.094, 9.384], [8.599, 9.991, 0.884], [8.688, 7.658, 7.369], [4.449, 0.346, 7.13], [8.682, 0.04, 5.708], [1.19, 7.353, 1.526], [6.094, 10.939, 1.562], [2.671, 9.619, 1.28], [0.808, 9.26, 3.213], [4.955, 2.154, 5.152], [10.233, 4.016, 10.107], [2.374, 2.385, 5.1], [1.084, 1.652, 2.855], [0.08, 9.646, 0.751], [4.673, 6.434, 0.036], [10.219, 0.562, 1.756], [5.837, 1.339, 9.217], [8.611, 3.232, 5.812], [5.159, 10.068, 9.159], [10.306, 10.603, 7.698], [11.02, 10.747, 5.13], [1.43, 4.157, 7.833], [2.291, 11.041, 4.442], [9.355, 8.981, 9.558], [6.783, 1.411, 6.864], [8.36, 6.94, 3.621], [8.889, 6.382, 9.75], [10.083, 2.322, 3.816], [3.801, 6.314, 2.494], [8.444, 4.331, 3.408], [6.279, 6.001, 2.219], [4.992, 5.094, 8.943], [2.615, 5.84, 9.578], [3.611, 1.449, 2.842], [1.572, 4.958, 2.754], [1.19, 2.58, 10.745], [10.615, 3.088, 1.358], [8.022, 11.195, 8.807], [8.24, 2.574, 8.498], [10.318, 5.548, 4.9], [6.113, 11.105, 4.97], [4.4, 7.663, 8.99], [0.066, 6.172, 8.826], [4.119, 3.811, 6.854], [4.689, 4.04, 1.254], [7.587, 1.767, 3.878], [3.264, 0.758, 9.506], [9.425, 4.723, 7.759], [6.778, 8.494, 2.07], [8.02, 10.367, 3.39], [1.303, 8.802, 5.729], [3.795, 8.243, 5.722], [10.324, 5.895, 2.259]], "Si": [[5.284, 4.842, 7.371], [4.167, 6.25, 9.755], [1.546, 5.642, 8.339], [5.284, 7.652, 5.877], [10.055, 10.636, 0.649], [9.475, 10.505, 9.078], [3.755, 3.218, 5.366], [0.107, 3.622, 0.001], [9.964, 5.325, 9.182], [4.877, 5.578, 1.463], [5.489, 0.922, 6.047], [7.242, 1.301, 8.415], [6.865, 7.229, 3.071], [10.798, 1.902, 2.43], [2.848, 5.569, 3.551], [7.333, 10.036, 1.915], [1.279, 8.974, 1.671], [4.581, 0.327, 8.801], [7.649, 0.24, 4.482], [2.376, 1.317, 3.799], [8.478, 7.752, 8.921], [9.434, 5.668, 3.615], [0.604, 5.877, 1.756], [5.644, 8.636, 8.597], [10.223, 0.277, 6.319], [2.335, 7.57, 5.86], [8.265, 3.702, 7.303], [8.654, 2.97, 4.235], [1.064, 9.974, 4.618]]}}, "structure_relaxed_by_dft": {"cubic_cell_side_angstrom": 11.174, "positions_angstrom": {"Na": [[2.629, 3.068, 1.456], [8.298, 8.667, 5.412], [1.932, 0.25, 11.138], [0.123, 3.662, 5.904], [10.52, 6.866, 6.595], [4.722, 9.094, 0.338], [3.165, 3.192, 9.459], [5.604, 2.037, 1.947], [4.26, 10.432, 2.903], [0.862, 1.915, 8.463]], "O": [[0.724, 5.026, 0.327], [1.973, 6.7, 7.182], [3.705, 4.425, 4.275], [10.104, 0.013, 10.276], [5.901, 8.68, 6.935], [6.029, 7.681, 4.424], [10.663, 1.691, 6.704], [6.751, 4.328, 7.148], [5.135, 6.183, 6.425], [2.142, 6.538, 4.59], [6.842, 8.085, 9.333], [8.574, 9.87, 0.849], [8.563, 7.585, 7.293], [4.344, 0.348, 7.03], [8.61, 0.068, 5.635], [1.212, 7.3, 1.485], [6.078, 10.876, 1.497], [2.712, 9.566, 1.329], [0.792, 9.175, 3.205], [4.95, 2.174, 5.109], [10.124, 3.945, 10.056], [2.361, 2.36, 5.082], [1.09, 1.596, 2.827], [0.14, 9.601, 0.728], [4.684, 6.486, 0.041], [10.129, 0.536, 1.749], [5.689, 1.382, 9.147], [8.541, 3.145, 5.776], [5.029, 10.065, 9.114], [10.163, 10.48, 7.611], [10.938, 10.716, 5.074], [1.506, 4.084, 7.858], [2.298, 10.945, 4.434], [9.282, 8.89, 9.488], [6.716, 1.331, 6.832], [8.306, 6.913, 3.603], [8.779, 6.299, 9.664], [10.026, 2.281, 3.813], [3.764, 6.299, 2.468], [8.398, 4.31, 3.391], [6.228, 5.918, 2.229], [4.988, 5.103, 8.902], [2.61, 5.82, 9.58], [3.614, 1.436, 2.823], [1.554, 4.914, 2.717], [1.234, 2.534, 10.74], [10.543, 3.059, 1.362], [7.903, 11.11, 8.816], [8.111, 2.566, 8.481], [10.275, 5.532, 4.882], [6.036, 11.024, 4.88], [4.329, 7.662, 8.894], [0.06, 6.1, 8.79], [4.101, 3.822, 6.815], [4.589, 4.041, 1.132], [7.521, 1.748, 3.782], [3.086, 0.842, 9.335], [9.387, 4.669, 7.675], [6.711, 8.413, 2.003], [7.969, 10.257, 3.345], [1.244, 8.744, 5.738], [3.742, 8.229, 5.675], [10.253, 5.882, 2.231]], "Si": [[5.264, 4.853, 7.32], [4.156, 6.267, 9.699], [1.554, 5.582, 8.334], [5.246, 7.673, 5.836], [10.016, 10.553, 0.622], [9.374, 10.422, 9.017], [3.734, 3.214, 5.34], [0.093, 3.558, 11.152], [9.881, 5.243, 9.123], [4.833, 5.564, 1.43], [5.43, 0.902, 5.978], [7.131, 1.287, 8.398], [6.808, 7.177, 3.044], [10.731, 1.865, 2.421], [2.811, 5.552, 3.524], [7.298, 9.944, 1.857], [1.306, 8.912, 1.672], [4.436, 0.375, 8.697], [7.579, 0.228, 4.406], [2.378, 1.289, 3.786], [8.377, 7.681, 8.853], [9.385, 5.645, 3.597], [0.597, 5.835, 1.708], [5.57, 8.654, 8.538], [10.134, 0.288, 6.282], [2.298, 7.525, 5.846], [8.211, 3.652, 7.259], [8.589, 2.934, 4.196], [1.046, 9.905, 4.605]]}}, "run_times": ["melt and quench on the learned potential PET-MAD-S 1.6, 3 runs (102 atoms): 3,401 to 3,826 s each on 4 vCPUs (Intel Xeon).", "r²SCAN+rVV10 relaxation in VASP, 6 runs (96 to 102 atoms): 450 to 2,447 s each on 16 vCPUs (AMD EPYC, Intel Xeon).", "r²SCAN response to a field in VASP, 4 runs (99 to 102 atoms): 634 to 1,390 s each on 16 vCPUs (AMD EPYC, Intel Xeon).", "r²SCAN+rVV10 force constants in VASP, 4 runs (99 to 102 atoms): 796 to 1,262 s each on 16 vCPUs (AMD EPYC, Intel Xeon).", "r²SCAN+rVV10 elastic constants in VASP, 6 runs (96 to 102 atoms): 918 to 3,074 s each on 16 vCPUs (AMD EPYC, Intel Xeon).", "HSE06 levels in VASP, 4 runs (99 to 102 atoms): 138 to 212 s each on 16 vCPUs (AMD EPYC, Intel Xeon).", "r²SCAN optical spectrum in VASP, 4 runs (99 to 102 atoms): 340 to 711 s each on 16 vCPUs (AMD EPYC, Intel Xeon).", "melt and quench on the learned potential PET-MAD-S 1.6 (with VASP's single points, to correct its pressure), 3 runs (96 to 99 atoms): 5,493 to 7,212 s each on 4 vCPUs (AMD EPYC).", "r²SCAN response to a field in VASP (again, by damped steps, as the Born charges had missed their sum rule), 3 runs (99 to 102 atoms): 1,076 to 2,211 s each on 16 vCPUs (AMD EPYC, Intel Xeon)."]}